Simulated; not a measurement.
{"formula": "Ti2Fe3Al", "space_group": "P6_3/mmc", "property": "optical response and colour of a metal", "method": {"name": "r²SCAN", "program": "dft", "known_error": "In our tests on 21 metals, its reflectance near 633 nm missed the measured one by 4 percentage points in the median, but by 19 to 28 in copper, TiN and AuAl₂, and in an earlier test by 38 in VN."}, "notes": ["The spectrum is that of independent particles, without local fields or spin–orbit coupling. The free electrons' damping isn't calculated, but taken as 0.1 eV. The transitions between bands are smeared by 0.1 eV, and their lifetimes, which would smooth peaks and dips, are left out.", "A reflectance is a flat surface's at normal incidence, and the colour is that of its mirror reflection in daylight. They and ε are means over polarisations. The film is free-standing and has that mean ε, and the sunlight is AM1.5G. The sphere is far smaller than the wavelength, and a value for a range is a mean over photon energy. The dip is the lowest clear local minimum from 390 to 750 nm, and its place is only rough.", "These are the figures of the magnetic order that is given, and can change much with that order. The plasma energy and colour can be far off if the moments are false.", "The lowest plasmon is taken as the first energy at which ε₁ rises through zero with an ε₂ under 2, or under 5 if that zero is sharp. The strongest peak of energy loss can lie far higher. Over 8 eV ε₁ often grazes zero, so the plasmon can be many eV wide, and another zero could have counted. Its energy hasn't been tested against measurement.", "The remaining notes are on the crystal's structure and ground state.", "r²SCAN can give a metal moments that are too large, or that the real one lacks, and can choose the wrong order."], "structure": {"cell": {"a": 4.842, "c": 7.991}, "sites": [["Ti", "4f", "1/3", "2/3", 0.0652], ["Fe", "6h", 0.8281, 0.6562, 0.25], ["Al", "2a", 0, 0, 0]], "relaxed_in": "r²SCAN", "starting_structure": "a guess, made by putting other elements into another crystal's structure, and relaxing or resizing it with learned potentials"}, "values": {"unscreened_plasma_energy_of_free_electrons_eV": 3.06, "least_unscreened_plasma_energy_over_polarisations_eV": 2.59, "polarisation_of_plasmon_and_onset": "along c", "lowest_plasmon_eV": 18.13, "interband_onset_eV": null, "reflectance_percent": {"450 nm": 54, "550 nm": 56, "633 nm": 58, "650 nm": 59}, "permittivity_at_633_nm": {"ε1": -1.5, "ε2": 24}, "dip_in_reflectance": {"wavelength_nm": 440, "reflectance_percent": 54}, "interband_ε2": {"0.5 eV": 65, "0.75 eV": 48, "1 eV": 41, "1.25 eV": 39, "1.5 eV": 33, "2 eV": 24, "3 eV": 17, "5 eV": 5.8}, "plasmonic_quality_−ε1/ε2_at_633_nm": 0.06, "colour_CIELAB": {"L*": 80, "a*": 0, "b*": 2, "C*": 2}, "sunlight_absorbed_by_an_opaque_piece_percent": 39, "daylight_through_a_10_nm_film_percent": 19, "width_of_hyperbolic_range_eV": 0.0, "absorption_of_a_small_sphere_in_water_um2_per_um3": {"400 to 700 nm": 13, "700 to 1350 nm": 4.0}, "mean_interband_ε2_from_800_to_2500_nm": 44}, "ground_state": {"method": "r²SCAN", "program": "dft", "energy_above_hull_meV_per_atom": 0, "magnetic_order": "ferrimagnetic"}, "notes_on_the_results": {"notes": ["The free electrons' plasma energy is 3.06 eV (2.6 across c and 3.8 along c). The plasmon is given for light polarised along c, where the crystal conducts best. That polarisation's ε₁ first rises through zero at 2.19 eV, but with an ε₂ of 18 that is too damped to count as a plasmon. The lowest zero that is sharp, or has little loss, is the plasmon at 18.13 eV.", "Up to 8 eV, the mean ε₂ of the transitions between bands has a local peak of 4.5 at 6.8 eV. For light polarised along c, the ε₂ of the transitions between bands is already over 1 at 0.3 eV, the lowest energy that is looked at, so no onset is given. A clear window, in which it stays under 1 just above the plasmon, is looked for only where the plasmon lies under 5 eV.", "At 633 nm, depending on the polarisation, it reflects 59% across c and 56% along c, a contrast of 3 points.", "The absorption of a small sphere of it in water has no strong, clear peak between 0.5 and 5 eV, but rises to 91 μm² per μm³ by 5 eV. The sphere's plasmon needs ε₁ near −3.5 and a small ε₂.", "From 0.61 eV to 1.78 eV, ε₁ is negative for one polarisation and positive for another, and that is the widest of several such stretches. But to count as hyperbolic it has to be larger in size than ε₂ in both, and no such range is 0.05 eV wide. Within that stretch it comes nearest at 1.27 eV, where ε is 9.6 + 39i across c and −10 + 40i along c."]}, "run_times": {"this_property": ["r²SCAN single point with independent-particle optics (12 atoms, 700 k-points, 180 bands, k·p interpolation between the k-points, spin-polarised): 48 s on 16 vCPUs (AMD EPYC)."]}}